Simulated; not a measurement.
{"formula": "Hf3Ru3GeAs2", "space_group": "P-62m", "property": "optical response and colour of a metal", "method": {"name": "r²SCAN", "program": "dft", "known_error": "In our tests on 21 metals, its reflectance near 633 nm missed the measured one by 4 percentage points in the median, but by 19 to 28 in copper, TiN and AuAl₂, and in an earlier test by 38 in VN."}, "notes": ["The spectrum is that of independent particles, without local fields or spin–orbit coupling. The free electrons' damping isn't calculated, but taken as 0.1 eV. The transitions between bands are smeared by 0.1 eV, and their lifetimes, which would smooth peaks and dips, are left out.", "A reflectance is a flat surface's at normal incidence, and the colour is that of its mirror reflection in daylight. They and ε are means over polarisations. The film is free-standing and has that mean ε, and the sunlight is AM1.5G. The sphere is far smaller than the wavelength, and a value for a range is a mean over photon energy.", "The lowest plasmon is taken as the first energy at which ε₁ rises through zero with an ε₂ under 2, or under 5 if that zero is sharp. The strongest peak of energy loss can lie far higher. Over 8 eV ε₁ often grazes zero, so the plasmon can be many eV wide, and another zero could have counted. Its energy hasn't been tested against measurement."], "values": {"unscreened_plasma_energy_of_free_electrons_eV": 3.48, "least_unscreened_plasma_energy_over_polarisations_eV": 2.4, "polarisation_of_plasmon_and_onset": "along c", "lowest_plasmon_eV": 21.09, "interband_onset_eV": null, "reflectance_percent": {"450 nm": 50, "550 nm": 50, "633 nm": 53, "650 nm": 52}, "permittivity_at_633_nm": {"ε1": 15, "ε2": 25}, "interband_ε2": {"0.5 eV": 24, "0.75 eV": 26, "1 eV": 15, "1.25 eV": 20, "1.5 eV": 20, "2 eV": 25, "3 eV": 21, "5 eV": 10}, "colour_CIELAB": {"L*": 77, "a*": 2, "b*": 2, "C*": 3}, "sunlight_absorbed_by_an_opaque_piece_percent": 48, "daylight_through_a_10_nm_film_percent": 20, "width_of_hyperbolic_range_eV": 0.0, "absorption_of_a_small_sphere_in_water_um2_per_um3": {"400 to 700 nm": 10, "700 to 1350 nm": 4.1}, "mean_interband_ε2_from_800_to_2500_nm": 22}, "structure": {"cell": {"a": 6.571, "c": 3.874}, "sites": [["Hf", "3f", 0.4214, 0, 0], ["Ru", "3g", 0.7544, 0, 0.5], ["Ge", "1a", 0, 0, 0], ["As", "2d", "1/3", "2/3", 0.5]], "relaxed_in": "r²SCAN", "starting_structure": "a calculated one, made by putting other elements into a structure from the Materials Project or the Crystallography Open Database and relaxing it with the learned potential PET-OMat"}, "ground_state": {"method": "r²SCAN", "program": "dft", "energy_above_hull_meV_per_atom": 0, "magnetic_order": "none"}, "notes_on_the_results": {"notes": ["The free electrons' plasma energy is 3.48 eV (2.4 across c and 5.0 along c). The plasmon is given for light polarised along c, where the crystal conducts best. That polarisation's ε₁ first rises through zero at 1.10 eV, but with an ε₂ of 13 that is too damped to count as a plasmon. The lowest zero that is sharp, or has little loss, is the plasmon at 21.09 eV.", "Up to 8 eV, the mean ε₂ of the transitions between bands has local peaks of 36 at 0.6 eV and 26 at 2.0 eV. For light polarised along c, the ε₂ of the transitions between bands is already over 1 at 0.3 eV, the lowest energy that is looked at, so no onset is given. A clear window, in which it stays under 1 just above the plasmon, is looked for only where the plasmon lies under 5 eV.", "The absorption of a small sphere of it in water has no strong, clear peak between 0.5 and 5 eV, but rises to 46 μm² per μm³ by 5 eV. The sphere's plasmon needs ε₁ near −3.5 and a small ε₂.", "From 3.54 eV to 5.22 eV, ε₁ is negative for one polarisation and positive for another, and that is the widest of several such stretches. But to count as hyperbolic it has to be larger in size than ε₂ in both, and no such range is 0.05 eV wide. Within that stretch it comes nearest at 3.72 eV, where ε is −2.5 + 17i across c and 2.9 + 10i along c."]}, "run_times": {"this_property": ["r²SCAN single point with independent-particle optics (9 atoms, 539 k-points, 160 bands, k·p interpolation between the k-points): 2.0 min on 4 vCPUs (AMD EPYC)."]}}